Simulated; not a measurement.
{"formula": "ScTi3Ga4", "space_group": "Pmma", "property": "a calculation that gave no result", "of": {"calculation": "magnetocrystalline anisotropy", "settings": {"functional": "r2SCAN", "self-consistent": false}}, "method": {"name": "magnetocrystalline anisotropy, for the crystal as relaxed in r²SCAN", "program": "dft"}, "notes": ["The remaining notes are on the crystal's structure and ground state.", "r²SCAN can give a metal moments that are too large, or that the real one lacks, and can choose the wrong order."], "caution": "The crystal's structure or ground state is in some doubt; see the notes after the results.", "structure": {"cell": {"a": 9.262, "b": 5.777, "c": 4.875}, "sites": [["Sc", "2a", 0, 0, 0], ["Ti", "2b", 0, 0.5, 0], ["Ti", "2e", 0.25, 0, 0.3494], ["Ti", "2f", 0.25, 0.5, 0.3325], ["Ga", "4h", 0, 0.2597, 0.5], ["Ga", "4k", 0.25, 0.259, 0.8387]], "relaxed_in": "r²SCAN", "starting_structure": "a calculated one from the Alexandria database"}, "ground_state": {"method": "r²SCAN", "program": "dft", "energy_above_hull_meV_per_atom": 65, "magnetic_order": "ferromagnetic", "kind_of_order_is_decided_in_this_method": false}, "notes_on_the_results": {"notes": ["The anisotropy is not settled, since the spins' response to spin–orbit coupling could not be solved.", "The remaining notes are on the crystal's structure and ground state.", "The magnetic order is undecided, since the lowest states are too close to rank with confidence."]}, "run_times": {"this_calculation": ["r²SCAN single point with force-theorem magnetic anisotropy, stopped by an error (16 atoms, 160 k-points, spin-polarised): 2.0 min on 16 vCPUs (Intel Xeon)."]}}